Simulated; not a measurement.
{"formula": "Ba4Bi3NiO12", "space_group": "Im-3m", "property": "magnetic ground state among collinear orders", "method": {"name": "r²SCAN+U (U = 2.4 eV on Ni)", "program": "dft", "known_error": "On oxides and halides with a U in our tests, it told rightly whether a magnet has a net moment or is an antiferromagnet in 158 of 184, missed measured ordered moments by 0.3 μB on average, and gave an order to 10 of 11 that really have none. Its competing phases and elements may have used any of our builds. Put on one zero, their energies agreed within 0.13 meV per atom in nine of ten, but about one magnetic run in fifty ended in another state."}, "notes": ["The moments are spins alone, and a site's is that within a sphere whose radius is about 0.4 of its atom's shortest bond.", "The values with spin–orbit coupling rest on a further run, with no atom moved and the spins started along c. All the others leave it out."], "caution": "Some of these results are doubtful; see the notes after them.", "values": {"magnetic_order": "antiferromagnetic", "kind_of_order_is_decided_in_this_method": true, "net_moment_μB_per_formula_unit": 0.0, "site_moments_μB": {"Ni": [1.69, -1.69]}, "with_spin_orbit": {"sizes_of_spin_moments_μB": {"Ni": 1.68}}, "without_it_on_the_same_k_points": {"sizes_of_spin_moments_μB": {"Ni": 1.68}}, "list_of_orders": [{"order": "the ground state's order (spins opposed in all of the Ni–Ni pairs at 7.35 Å)", "energy_meV_per_magnetic_atom": -9.8}, {"order": "spins opposed in half of the Ni–Ni pairs at 7.35 Å", "energy_meV_per_magnetic_atom": -0.6}, {"order": "parallel spins", "energy_meV_per_magnetic_atom": 0}, {"order": "no moments", "energy_meV_per_magnetic_atom": 1662}]}, "structure": {"cell": {"a": 8.484}, "sites": [["Ba", "8c", 0.25, 0.25, 0.25], ["Bi", "6b", 0, 0.5, 0.5], ["Ni", "2a", 0, 0, 0], ["O", "12d", 0.25, 0, 0.5], ["O", "12e", 0.2519, 0, 0]], "relaxed_in": "r²SCAN+U (U = 2.4 eV on Ni)", "starting_structure": "a calculated one from the Alexandria database"}, "ground_state": {"method": "r²SCAN+U", "program": "dft", "energy_above_hull_meV_per_atom": 17}, "notes_on_the_results": {"notes": ["By their coarse meshes of k-points, the list's energies can be several meV off.", "Spins are opposed in all of the Ni–Ni pairs at 7.35 Å and in none at 8.48 Å. The spins form alternating (100) layers, 4.2 Å apart. With its spins parallel, the net moment is 1.80 μB per formula unit, which counts the spin outside the spheres too.", "This is the lowest state found from four collinear starts. The list's distances and energies, per Ni, are from rougher runs with fewer k-points, on the structure relaxed from parallel spins. With the full k-points, and relaxed only where that promised a gain, this state lies 8.1 meV per Ni below parallel spins. Relaxing this order promised next to no gain, so its structure is the one to which the parallel start relaxed.", "The electrons with a U may settle in several states, and this is the lowest that a search found in this cell.", "The crystal comes out as a metal with its U, which suits insulators: a U favours moments, and an order of charges or orbitals that would open a gap can be missed."]}}